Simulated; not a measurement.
{"formula": "KAgF3", "space_group": "Pnma", "property": "a calculation that gave no result", "of": {"calculation": "a fit to the energies of spin orders", "settings": {"transition": "Néel"}}, "method": {"name": "a fit to the energies of spin orders, for the crystal as relaxed in r²SCAN", "program": "The DFT code for the ground state"}, "notes": ["The remaining notes are on the crystal's structure and ground state.", "r²SCAN can choose the wrong magnetic order, or give one to a crystal that really has none."], "caution": "The crystal's structure or ground state is in some doubt; see the notes after the results.", "structure": {"cell": {"a": 6.371, "b": 8.358, "c": 6.039}, "sites": [["K", "4c", 0.0553, 0.25, 0.5113], ["Ag", "4a", 0, 0, 0], ["F", "4c", -0.0166, 0.25, 0.067], ["F", "8d", 0.1869, 0.5347, 0.2785]], "relaxed_in": "r²SCAN", "starting_structure": "a measured one from the Crystallography Open Database"}, "ground_state": {"method": "r²SCAN", "program": "dft", "energy_above_hull_meV_per_atom": 0, "magnetic_order": "antiferromagnetic"}, "notes_on_the_results": {"notes": ["The calculation in r²SCAN gave no ordering temperature. The couplings were to be fitted to the energies of collinear orders. 15 runs were made, in cells of up to 40 atoms, of which 9 are left out, for moments that changed their sizes or directions. The k-meshes have 32 to 72 points. That leaves too few to fix the couplings, so there are no values. Spins that turn over or change size with their order don't follow a Heisenberg model.", "The remaining notes are on the crystal's structure and ground state.", "The crystal's relaxation moved far from the starting structure.", "Without a U, the gap in r²SCAN of a compound with moments on an open d shell can be several times too narrow."]}, "run_times": {"this_calculation": ["r²SCAN single point, 24 runs (spin-polarised): from 14 s (20 atoms, 72 k-points) to 53 s (40 atoms, 36 k-points) on 16 vCPUs (AMD EPYC), summing to 11 min."]}}